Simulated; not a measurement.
{"fragment": "SiO", "formula": "SiO", "face": "θ-CuAl₂(001)", "about": "Part of a survey of atoms and small clusters of C, B, Si and P, some with N or O, which a precursor or co-reactant might leave in the thermal atomic layer deposition of CuAl2 on itself. The slab was cut from the crystal at rev-vdW-DF2's lattice (a = 6.044, c = 4.870 Å), and is 7.1 Å thick, with its lowest 55% of atoms held and Al outermost. In rev-vdW-DF2 it had the lowest surface energy of 29 endings of 9 low-index faces that aren't polar, each in its smallest cell, at chemical potentials midway between those of the film's equilibria with its two neighbouring solids. In rev-vdW-DF2's tests of this slab with Cl, CO and an adatom, a finer k-mesh than the energies' moved an energy of adsorption by up to 0.07 eV (5.8%), a wider cell (where the site was the same) by 0.02 eV (1.8%), and more held layers by 0.10 eV (8.0%), where the percentages are of those energies' mean size. The film is taken to be this form of the crystal, though it may grow in another, or be amorphous.", "method": "Plane-wave PAW DFT. rev-vdW-DF2 made the structures and vibrations, from starts that learned potentials proposed, and r²SCAN+rVV10, optB88-vdW and RPBE are single points on those structures. optB88-vdW is close kin to rev-vdW-DF2, so their agreement shows little, and RPBE has no dispersion, so it binds large fragments too weakly. A star marks what is adsorbed. Each fragment is alone in its cell on a clean face, where a film that grows is crowded and rough. Energies are electronic, with no zero-point energy unless they say so. The slab is Al64Cu24, with its lowest 48 atoms held, in a cell of 1.46 nm² by 22.5 Å, with a dipole correction. Its k-mesh is 3×3 for structures and 3×3 for energies, which are extrapolated from a Gaussian smearing of 0.2 eV. Each energy had a search for lower electronic states. rev-vdW-DF2's also tested for a magnet, and the other methods have spin only where it found one. Free molecules and solids were relaxed in rev-vdW-DF2 too, in cells and meshes of their own, and each method has one cutoff for them and the slab. Atoms count as bonded within 1.22 times the sum of their covalent radii plus 0.1 Å, and hollows of different stacking aren't told apart. Wavenumbers are with the slab held still, so by the reduced mass the stretch of a bond to one of its atoms is too low, by up to about half where that atom is much the lighter.", "search": "The learned potential PET-MAD relaxed 40 starts, which were made by docking it at random sites. It then tried 16 changes to the lowest. Another learned potential relaxed 48 more starts. DFT relaxed 5 of the proposed structures.", "known_errors": ["Against 9 binding energies of H, O and small molecules on Ru, Rh and Ir, derived from measurements, the mean absolute error was 0.33 eV (29% of the mean size) in rev-vdW-DF2, 0.49 (43%) in r²SCAN+rVV10, 0.33 (29%) in optB88-vdW and 0.29 (25%) in RPBE. In rev-vdW-DF2, all of them were too strong. RPBE's error is mostly that of NH₃ and two alkanes, which it binds too weakly or not at all. In rev-vdW-DF2, 7 differences between them of over 0.2 eV (0.61 on average) were 25% off, and 100% had the right sign. So rev-vdW-DF2 missed our pass mark (0.2 eV and 25%, with differences under 50% off and 85% right in sign). Trends between faces are barely tested. No measured case had a halogen, a precursor or a large ligand, or was on Mo or a compound.", "No measured case had B, Si, P, a bare cluster or a C–C scission, and the error in an energy of formation grows with each atom.", "A random 75 early fragments were searched again, about three times as hard and from another seed. In rev-vdW-DF2 that found a state over 0.1 eV lower (3% of a mean formation energy) in 6 of them, by at most 0.8 eV. The larger ones among them had had about 50 to 65 starts on PET-MAD, where later ones have 112."], "first_starts_that_became_something_else_on_PET-MAD": {"O* + Si*": 5}, "adsorption_energy_eV": {"reaction": "SiO(g) → SiO*", "rev-vdW-DF2": -2.64, "r²SCAN+rVV10": -2.97, "optB88-vdW": -2.63, "RPBE": -2.17, "range": "0.80 eV, 31% of their mean size (0.34 eV without RPBE)", "signs": "agree"}, "formation_energy_eV": {"reaction": "H2O(g) + SiH4(g) → SiO* + 3 H2(g)", "rev-vdW-DF2": -1.33, "r²SCAN+rVV10": -1.22, "optB88-vdW": -1.41, "RPBE": -0.82, "range": "0.59 eV, 49% of their mean size (0.19 eV without RPBE)", "signs": "agree"}, "desorption": {"about": "Whole, by detailed balance with an ideal gas, assuming that every collision sticks with no barrier, on 15 sites a nm². It may react sooner. The adsorbate's atoms vibrate harmonically on a rigid slab, with imaginary modes and those under 50 cm⁻¹ raised to that, which understates the entropy of what is loosely bound.", "°C": [200, 300, 400], "rev-vdW-DF2_zero_point_change_on_adsorbing_eV": 0.04, "free_energy_of_adsorption_at_10_Pa_eV": {"rev-vdW-DF2": [-1.4, -1.14, -0.89], "r²SCAN+rVV10": [-1.73, -1.47, -1.22], "optB88-vdW": [-1.39, -1.14, -0.89], "RPBE": [-0.93, -0.68, -0.43]}, "log10_rate_constant_per_s": {"rev-vdW-DF2": [-10.8, -6.0, -2.7], "r²SCAN+rVV10": [-14.3, -8.9, -5.1], "optB88-vdW": [-10.7, -6.0, -2.6], "RPBE": [-5.8, -1.9, 0.8], "range": [8.5, 7.0, 5.9], "range_without_RPBE": [3.6, 2.9, 2.5]}}, "in_rev-vdW-DF2": {"bonded": "O to 2 Al; Si to 4 Al and 1 Cu", "bonds_to_the_slab_Å": {"O1–Al(s)": [1.93, 1.93], "Si2–Al(s)": [2.45, 2.49, 2.81, 2.97], "Si2–Cu(s)": [2.53]}, "own_bonds_Å": {"O1–Si2": 1.79}, "bader_charge_e": -1.96, "bader_charges_e": {"O1": -1.74, "Si2": -0.22}, "work_function_eV": {"clean": 4.06, "with_it": 4.2}, "d_band_centre_of_the_bonded_atoms_when_clean_eV": -3.8, "largest_move_of_a_slab_atom_Å": 0.4, "wavenumbers_cm-1": "183 214 260 327 348 542", "poses_and_their_eV_above_it_on_the_structures_mesh": [["O to 2 Al; Si to 4 Al and 1 Cu", 0.0], ["O to 1 Al; Si to 3 Al and 1 Cu", 0.02], ["O to 1 Al; Si to 3 Al", 0.1]], "structure_Å": "O1 0.00 0.00 1.45; Si2 -1.71 -0.52 1.44; Al(s) -0.18 1.54 0.29; Al(s) 0.90 -1.11 0.15; Cu(s) -1.36 -0.37 -1.06; Al(s) -3.30 0.88 0.21; Al(s) -2.19 -2.58 0.11"}, "run_times": ["a search for a fragment's poses with the learned potential PET-MAD (90 atoms): 245 s on 16 vCPUs (Intel Xeon).", "relaxations with a learned potential, and not DFT (90 atoms): 6 s on one shared H100.", "rev-vdW-DF2 relaxation of a slab, 6 runs (88 to 90 atoms): 45 to 194 s each on 16 vCPUs (AMD EPYC).", "rev-vdW-DF2 single point on a slab, with a search for lower electronic states, 4 runs (88 to 90 atoms): 23 to 621 s each on 16 vCPUs (AMD EPYC, Intel Xeon).", "r²SCAN+rVV10 single point on a slab, with a search for lower electronic states, 2 runs (88 to 90 atoms): 96 to 121 s each on 16 vCPUs (AMD EPYC).", "optB88-vdW single point on a slab, with a search for lower electronic states, 2 runs (88 to 90 atoms): 29 to 39 s each on 16 vCPUs (AMD EPYC).", "RPBE single point on a slab, with a search for lower electronic states, 2 runs (88 to 90 atoms): 28 to 29 s each on 16 vCPUs (AMD EPYC).", "rev-vdW-DF2 force constants of an adsorbate by finite differences in the DFT code (90 atoms): 249 s on 16 vCPUs (AMD EPYC)."]}